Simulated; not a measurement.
{"formula": "Pd2TiTe3", "space_group": "P2_1/m", "property": "relaxed structure and formation energy", "method": {"name": "r²SCAN+rVV10", "program": "dft", "known_error": "On layered crystals in our tests, it missed measured formation enthalpies by 0.08 eV per atom and volumes by 1.9% on average. Its competing phases and elements may have used any of our builds. Put on one zero, their energies agreed within 0.13 meV per atom in nine of ten, but about one magnetic run in fifty ended in another state."}, "notes": ["A learned potential took the relaxation's first steps, and DFT finished it. No distortion of lower symmetry was looked for, except any that an order of spins or orbitals brings, so the crystal may be unstable against one.", "The values with spin–orbit coupling rest on a further run, with no atom moved. All the others leave it out.", "The hull is built from a list of measured and predicted phases of these elements, in the same method. Most of those were relaxed by a learned potential and then loosely by DFT, which in a few left the potential's cell as it was.", "In our tests the cohesive energies of 22 transition metals missed by 0.4 eV per atom on average, and a compound carries its elements' errors in proportion.", "The states at the Fermi level are averaged over about 0.1 eV.", "A label such as Pd1 counts that element's sites, in the structure's order.", "The formation energy is relative to fcc Pd (ferromagnetic in r²SCAN+rVV10, unlike the real metal; the moments lower that metal by about 10 meV per Pd atom), ω-Ti (lower in r²SCAN+rVV10 than its usual form) and trigonal Te.", "Our list of phases has no other structure of this formula, so none was compared."], "structure": {"cell": {"a": 7.431, "b": 3.873, "c": 11.336, "beta": 116.13}, "sites": [["Pd", "2e", 0.0197, 0.25, 0.4145], ["Pd", "2e", 0.1342, 0.25, 0.0691], ["Ti", "2e", 0.9908, 0.25, 0.794], ["Te", "2e", 0.2439, 0.25, 0.6801], ["Te", "2e", 0.3038, 0.25, 0.3307], ["Te", "2e", 0.7262, 0.25, 0.0273]], "relaxed_in": "r²SCAN+rVV10", "before_relaxation": {"source": "a calculated one from the Alexandria database", "space_group": "P2_1/m", "cell": {"a": 7.216, "b": 3.883, "c": 11.533, "beta": 107.09}, "sites": [["Pd", "2e", 0.0252, 0.25, 0.4114], ["Pd", "2e", 0.1329, 0.25, 0.0554], ["Ti", "2e", 0.9949, 0.25, 0.7963], ["Te", "2e", 0.2365, 0.25, 0.6526], ["Te", "2e", 0.2967, 0.25, 0.2947], ["Te", "2e", 0.7345, 0.25, 0.0606]]}}, "values": {"formation_energy_eV_per_atom": -0.552, "energy_above_hull_meV_per_atom": 55, "cohesive_energy_eV_per_atom": 4.11, "band_gap_eV": 0.0, "states_at_fermi_level_per_eV_per_atom": 0.69, "unenhanced_sommerfeld_coefficient_mJ_per_K2_per_mol_of_atoms": 1.61, "density_g_per_cm3": 7.3, "volume_Å3_per_atom": 24.41, "magnetic_order": "none", "formation_energy_with_spin_orbit_eV_per_atom": -0.546, "band_gap_with_spin_orbit_eV": 0.0, "states_at_fermi_level_with_spin_orbit_per_eV_per_atom": 0.69, "dimensions_of_bonding": 2, "is_polar": false, "nearest_neighbours_Å": {"Pd–Te": 2.62, "Ti–Te": 2.71}, "neighbours": {"Pd1": "4 Te (2 at 2.62, 1 at 2.67 and 1 at 2.72 Å), 2 Pd at 2.84 Å and 2 Ti at 3.03 Å [PdTe₄ tetrahedron, angles 95 to 116°]", "Pd2": "4 Te (2 at 2.65, 1 at 2.66 and 1 at 2.86 Å), 2 Pd at 2.73 Å and 3 Ti (1 at 2.82 and 2 at 2.88 Å) [PdTe₄ tetrahedron, angles 94 to 121°]", "Ti": "5 Te (1 at 2.71, 2 at 2.80 and 2 at 2.92 Å) and 5 Pd (1 at 2.82, 2 at 2.88 and 2 at 3.03 Å)", "Te1": "3 Pd (2 at 2.62 and 1 at 2.72 Å) and 1 Ti at 2.71 Å", "Te2": "2 Pd at 2.66 and 2.67 Å and 2 Ti at 2.80 Å", "Te3": "3 Pd (2 at 2.65 and 1 at 2.86 Å) and 2 Ti at 2.92 Å"}, "shortest_distances_of_other_pairs_Å": {"Ti–Ti": 3.87}, "lowest_mixture_of_other_formulas": [{"formula": "Pd3Te2", "space_group": "R32", "share_of_atoms": 0.486, "formation_energy_eV_per_atom": -0.389, "structure_is_from": "OQMD"}, {"formula": "TiTe2", "space_group": "P-3m1", "share_of_atoms": 0.458, "formation_energy_eV_per_atom": -0.83, "structure_is_from": "the Materials Project"}, {"formula": "TiPd3", "space_group": "P6_3/mmc", "share_of_atoms": 0.056, "formation_energy_eV_per_atom": -0.665, "structure_is_from": "the Materials Project"}], "energy_above_that_mixture_meV_per_atom": 55}, "notes_on_the_results": {"notes": ["Through its 4 Te, Pd1 shares edges with 2 Pd and 2 Ti, and corners with 3 Pd (Pd–Te–Pd 95 to 110°) and 1 Ti. Through its 4 Te, Pd2 shares edges with 2 Pd and 3 Ti, and corners with 3 Pd (Pd–Te–Pd 94 to 110°) and 2 Ti. Through its 5 Te, Ti shares edges with 5 Pd and 2 Ti, and corners with 3 Pd.", "The strongest bonds, judged by their lengths, form layers, and the shortest contact between those is Te–Te at 3.69 Å.", "No lower state came from starting with parallel or opposed spins."]}, "run_times": {"relaxation_and_ground_state": ["The learned potential PET-MAD, first guess at the structure, which DFT may not use (12 atoms): 19 s on 4 vCPUs (AMD EPYC).", "r²SCAN+rVV10 single point (12 atoms, 30 k-points, spin-polarised): 21 s on 4 vCPUs (Intel Xeon).", "r²SCAN+rVV10 single point, 12 runs (light settings): from 7 s (12 atoms, 120 k-points) to 46 s (24 atoms, 72 k-points, spin-polarised) on 16 vCPUs (AMD EPYC), summing to 3.5 min.", "r²SCAN+rVV10 relaxation, 3 runs (12 atoms): from 20 s (140 k-points, 7 steps) to 36 s (320 k-points, 5 steps) on 16 vCPUs (AMD EPYC), summing to 81 s.", "r²SCAN+rVV10 single point with band energies (12 atoms, 150 k-points, bands at 234 k-points): 19 s on 16 vCPUs (AMD EPYC).", "r²SCAN+rVV10 single point with density of states (12 atoms, 70 k-points, 560-point k-mesh for the density of states): 19 s on 16 vCPUs (AMD EPYC).", "r²SCAN+rVV10+SOC single point with density of states (12 atoms, 70 k-points, 560-point k-mesh for the density of states): 42 s on 16 vCPUs (AMD EPYC).", "Together these used 1.7 vCPU-hours."]}}